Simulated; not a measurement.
{"formula": "Li2ScNpSe4", "space_group": "P2/m", "property": "effective masses", "method": {"name": "r²SCAN without spin–orbit coupling or phonons, as the bare bands' conductivity masses, averaged over each edge's carriers at 300 K", "program": "The DFT code and BoltzTraP2 26.3.1", "known_error": "We have no test on magnets or on f bands, whose masses depend strongly on the functional."}, "notes": ["A carrier's mass is the harmonic mean over directions.", "The distance to the next band is the least at one k-point, among the states within 0.1 eV of the edge.", "A density-of-states mass is that of one band with both spins which would hold as many carriers.", "The moments are held in their order, which a real crystal may have lost at 300 K. Another order, even of nearly the same energy, can halve or double a heavy mass.", "In reality an actinide's 5f bands are much changed by spin–orbit coupling and by correlation, which are left out, so the figures for any edge that is made of them are only a rough guide.", "Coordinates of k are in the reciprocal axes of the conventional cell.", "The remaining notes are on the crystal's structure and ground state.", "A partly filled 5f shell has several states in r²SCAN, and a calculation can end in one that is up to 0.1 eV per atom above the lowest, with another gap and another ranking of the magnetic orders.", "The ground state's moments on neptunium are the spins alone, without the orbital moments that spin–orbit coupling brings. The real moments on neptunium, and their order, may be quite different, or they may vanish.", "r²SCAN puts the filled 5f levels of neptunium too high and the empty ones too low, so the real gap may be much wider than r²SCAN's.", "With spin–orbit coupling a gap in r²SCAN is usually too narrow, so it needn't be nearer the real one than the gap without.", "r²SCAN can choose the wrong magnetic order, or give one to a crystal that really has none."], "caution": "Some of these results are doubtful; see the notes after them.", "values": {"electron_mass_mₑ": 0.48, "electron_masses_by_direction_mₑ": {"along b": 0.31, "at 4° from the normal to the ab plane": 0.54, "at 4° from a": 0.91}, "electron_density_of_states_mass_mₑ": 0.47, "effective_density_of_conduction_states_at_300_K_per_cm3": 8.2e+18, "conduction_bottom_at": "zone-boundary point k = (0.5, 0.5, −0.5)", "distance_to_the_next_conduction_band_of_its_spin_eV": 0.08, "distance_to_the_conduction_bottom_of_the_other_spin_eV": 0.23, "hole_mass_mₑ": 0.67, "hole_masses_by_direction_mₑ": {"along b": 0.25, "at 12° from [101]": 2.8, "at 13° from [10−1]": 12}, "hole_density_of_states_mass_mₑ": 1.0, "effective_density_of_valence_states_at_300_K_per_cm3": 2.6e+19, "valence_top_at": "zone-boundary point k = (0.5, 0, 0)", "distance_to_the_next_valence_band_of_its_spin_eV": 0.21, "distance_to_the_valence_top_of_the_other_spin_eV": 1.63}, "structure": {"cell": {"a": 6.868, "b": 4.02, "c": 6.979, "beta": 109.71}, "sites": [["Li", "1a", 0, 0, 0], ["Li", "1f", 0, 0.5, 0.5], ["Sc", "1e", 0.5, 0.5, 0], ["Np", "1g", 0.5, 0, 0.5], ["Se", "2m", 0.2553, 0, 0.7672], ["Se", "2n", 0.2466, 0.5, 0.231]], "relaxed_in": "r²SCAN", "starting_structure": "a calculated one from the Alexandria database"}, "ground_state": {"method": "r²SCAN", "program": "dft", "energy_above_hull_meV_per_atom": 28, "magnetic_order": "ferromagnetic", "kind_of_order_is_decided_in_this_method": false}, "notes_on_the_results": {"notes": ["Spin–orbit coupling, which is left out, takes much of r²SCAN's gap, so the real masses may be far from these, and even several times lighter.", "The gap of these bands, 0.19 eV, is well under HSE06's, 0.94, so a light band's mass is probably too light.", "The remaining notes are on the crystal's structure and ground state.", "The magnetic order is undecided, since the lowest states are too close to rank with confidence.", "The gap depends on the order: in r²SCAN and on the same k-points, another state, with opposed spins and no net moment, has a gap that is 0.15 eV wider."]}, "run_times": {"this_property": ["r²SCAN single point with band energies, 5 runs (8 atoms, 240 k-points, spin-polarised): from 50 s (bands at 320 k-points) to 69 s (bands at 90 k-points) on 16 vCPUs (Intel Xeon), summing to 4.7 min.", "BoltzTraP2, band interpolation and Boltzmann transport (8 atoms, 6 bands, 591 irreducible k-points): 6 s on 4 vCPUs (Intel Xeon).", "Together these used 75 vCPU-minutes."]}}